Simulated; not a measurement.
{"formula": "Sr3FeRuO7", "space_group": "I4mm", "property": "band gap", "method": {"name": "HSE06, without phonons or spin–orbit coupling", "program": "dft", "known_error": "In our tests on 44 magnetic insulators of 3d metals, HSE06 missed the measured gap, mostly an edge of absorption, by 0.7 eV on average, and was usually too wide."}, "notes": ["Whether the gap is direct is judged in the zone of the magnetic cell, which is twice as large as the crystal's primitive cell and folds its bands.", "An atomic sphere holds only a third to three quarters of a 4d or 5d ion's spin.", "The remaining notes are on the crystal's structure and ground state.", "A non-collinear magnetic order, of which none was calculated, may be lower.", "r²SCAN+U can choose the wrong magnetic order, or give one to a crystal that really has none."], "caution": "Some of these results are doubtful; see the notes after them.", "values": {"band_gap_eV": 0.32, "gap_type": "indirect", "least_direct_gap_eV": 0.74, "sizes_of_the_largest_moments_within_atomic_spheres_μB": {"Fe": 3.89, "Ru": 1.45, "O": 0.29}}, "structure": {"cell": {"a": 3.881, "c": 20.977}, "sites": [["Sr", "2a", 0, 0, 0], ["Sr", "2a", 0, 0, 0.1695], ["Sr", "2a", 0, 0, 0.3705], ["Fe", "2a", 0, 0, 0.5772], ["Ru", "2a", 0, 0, 0.7805], ["O", "2a", 0, 0, 0.4837], ["O", "2a", 0, 0, 0.6911], ["O", "2a", 0, 0, 0.8766], ["O", "4b", 0, 0.5, 0.0883], ["O", "4b", 0, 0.5, 0.2835]], "relaxed_in": "r²SCAN+U (U = 2.5 eV on Fe)", "starting_structure": "a calculated one from the Materials Project"}, "ground_state": {"method": "r²SCAN+U", "program": "dft", "energy_above_hull_meV_per_atom": 40, "band_gap_eV": 0.0, "magnetic_order": "antiferromagnetic"}, "notes_on_the_results": {"notes": ["HSE06 can hold up moments and open a false gap in a compound of a 4d or 5d metal that is really a metal, as many ruthenates and molybdates are.", "The remaining notes are on the crystal's structure and ground state.", "Against the structure on which the magnetic orders were first compared, the lowest one's relaxation strains the crystal by up to 1.3% and shifts atoms by up to 0.11 Å.", "The crystal comes out as a metal with its U, which suits insulators: a U favours moments, and an order of charges or orbitals that would open a gap can be missed.", "The ground state leaves out spin–orbit coupling, which is strong on Ru, and can change or remove the moments, and with them the order and any gap."]}, "run_times": {"this_property": ["HSE06 single point with band energies, 2 runs (24 atoms, 60 k-points, spin-polarised): 95 s (bands at 4 k-points) and 2.1 min (bands at 5 k-points) on 16 vCPUs (AMD EPYC).", "HSE06 single point with band energies (24 atoms, 60 k-points, bands at 4 k-points, spin-polarised): 58 s on 32 vCPUs (AMD EPYC).", "PBEsol+U single point, 6 runs (24 atoms, 15 k-points, spin-polarised): 11 to 20 s each on 4 vCPUs (AMD EPYC), summing to 1.7 min.", "PBEsol+U search for the lowest filling of the orbitals (24 atoms, 15 k-points, spin-polarised, light settings): 2.0 min on 4 vCPUs (AMD EPYC).", "Together these used 1.7 vCPU-hours."]}}